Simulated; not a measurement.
{"formula": "PtSe2", "space_group": "P-3m1", "property": "relaxed structure and formation energy", "method": {"name": "r²SCAN+rVV10", "program": "dft", "known_error": "On layered crystals in our tests, it missed measured formation enthalpies by 0.08 eV per atom and volumes by 1.9% on average. Its competing phases and elements may have used any of our builds. Put on one zero, their energies agreed within 0.13 meV per atom in nine of ten, but about one magnetic run in fifty ended in another state."}, "notes": ["A learned potential took the relaxation's first steps, and DFT finished it. No distortion of lower symmetry was looked for, except any that an order of spins or orbitals brings, so the crystal may be unstable against one.", "The values with spin–orbit coupling rest on a further run, with no atom moved. All the others leave it out.", "The hull is built from a list of measured and predicted phases of these elements, in the same method. Most of those were relaxed by a learned potential and then loosely by DFT, which in a few left the potential's cell as it was.", "In our tests the cohesive energies of 22 transition metals missed by 0.4 eV per atom on average, and a compound carries its elements' errors in proportion.", "The states at the Fermi level are averaged over about 0.1 eV.", "The formation energy is relative to fcc Pt and trigonal Se."], "values": {"formation_energy_eV_per_atom": -0.442, "energy_above_hull_meV_per_atom": 0, "cohesive_energy_eV_per_atom": 4.28, "band_gap_eV": 0.0, "states_at_fermi_level_per_eV_per_atom": 0.08, "unenhanced_sommerfeld_coefficient_mJ_per_K2_per_mol_of_atoms": 0.19, "density_g_per_cm3": 9.23, "volume_Å3_per_atom": 21.16, "magnetic_order": "none", "formation_energy_with_spin_orbit_eV_per_atom": -0.435, "band_gap_with_spin_orbit_eV": 0.0, "states_at_fermi_level_with_spin_orbit_per_eV_per_atom": 0.09, "dimensions_of_bonding": 2, "is_polar": false, "nearest_neighbours_Å": {"Pt–Se": 2.51}, "neighbours": {"Pt": "6 Se at 2.51 Å [PtSe₆ octahedron, angles 84 to 96°]", "Se": "3 Pt at 2.51 Å"}, "shortest_distances_of_other_pairs_Å": {"Pt–Pt": 3.73}, "lowest_mixture_of_other_formulas": [{"formula": "Pt2Se3", "space_group": "R-3m", "share_of_atoms": 0.833, "formation_energy_eV_per_atom": -0.404, "structure_is_by_analogy": true}, {"formula": "Se", "share_of_atoms": 0.167}], "energy_above_that_mixture_meV_per_atom": -106}, "measured": ["Measured at an unlisted temperature: a = 3.731 Å and c = 5.072 Å (Zeitschrift für Physikalische Chemie, Abteilung B: Chemie der Elementarprozesse, Aufbau der Materie 2, 349, 1929; COD 1539198). Cells that old were often given in kX units, and so may be 0.2% too short. The relaxed volume is 3.8% larger. In the measured cell, the relaxed fractional coordinates put every atom within 0.02 Å of its measured place.", "The measured topological class is that of a semimetal whose bands touch, with type-II Dirac points 1.48 eV below the Fermi level, at about 20 K, by angle-resolved photoemission, on a single crystal (Zhang et al., arXiv:1703.04242, 2017).", "The measured thermal conductivity of the lattice is 4.6 ± 0.7 W/(m K), along c, at room temperature, by frequency-domain thermoreflectance, on a bulk crystal (El Sachat et al., arXiv:2111.13395, 2021).", "The measured plasma energy is 1.09 eV, in the basal plane, at 10 K, from infrared reflectivity, on a single crystal (Lee et al., arXiv:2610.30978, 2026).", "Measured on PtSe2 (1T, P-3m1): band gap 0.62 eV (film, bilayer, scanning tunneling spectroscopy).", "Measured: density 9.53 g/cm³.", "Measured: volume 20.18 Å³/atom (diffraction)."], "structure": {"cell": {"a": 3.729, "c": 5.271}, "sites": [["Pt", "1a", 0, 0, 0], ["Se", "2d", "1/3", "2/3", 0.2464]], "relaxed_in": "r²SCAN+rVV10", "before_relaxation": {"source": "a measured one from the Crystallography Open Database", "space_group": "P-3m1", "cell": {"a": 3.731, "c": 5.072}, "sites": [["Pt", "1a", 0, 0, 0], ["Se", "2d", "1/3", "2/3", 0.25]]}}, "notes_on_the_results": {"notes": ["Through its 6 Se, Pt shares edges with 6 Pt.", "The strongest bonds, judged by their lengths, form layers, and the shortest contact between those is Se–Se at 3.43 Å.", "Learned potentials relaxed some other structures of this formula and put them higher, and DFT didn't calculate them. The nearest is in space group Pbca, and is estimated to lie about 135 meV per atom higher.", "The relaxed crystal is itself among the listed phases, one from the Materials Project, and the Materials Project or the COD lists a sample in its space group.", "No lower state came from starting with parallel spins.", "It has no gap, as the valence and conduction bands overlap, by at least 0.22 eV.", "With spin–orbit coupling it has no gap, as the valence and conduction bands overlap by at least 0.20 eV. Without it there is none, as they overlap by at least 0.22 eV. The two overlaps come from different k-points, so a change in them needn't all be the coupling's."]}, "run_times": {"relaxation_and_ground_state": ["r²SCAN+rVV10 single point, 4 runs (3 atoms): from 4 s (700 k-points, light settings) to 6 s (700 k-points, spin-polarised, light settings) on 4 vCPUs, summing to 21 s.", "r²SCAN+rVV10 relaxation, 3 runs (3 atoms): from 8 s (288 k-points, 8 steps) to 38 s (3,888 k-points, 6 steps) on 4 vCPUs (Intel Xeon), summing to 65 s.", "r²SCAN+rVV10 single point with band energies, 3 runs (3 atoms, 864 k-points): from 6 s (bands at 14 k-points) to 18 s (bands at 1,251 k-points) on 4 vCPUs, summing to 34 s.", "r²SCAN+rVV10 single point with density of states (3 atoms, 2,673 k-points): 13 s on 4 vCPUs (Intel Xeon 6975P-C).", "r²SCAN+rVV10+SOC single point with density of states (3 atoms, 2,673 k-points): 25 s on 4 vCPUs (Intel Xeon 6975P-C).", "r²SCAN+rVV10+SOC single point with band energies (3 atoms, 2,673 k-points, bands at 11 k-points): 55 s on 4 vCPUs (Intel Xeon Platinum 8259CL).", "Together these used 14 vCPU-minutes."]}}